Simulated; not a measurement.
{"material": "A free film of tetragonal (P4₂/nmc) Hf0.5Zr0.5O2 with (101) faces, 6 layers of cations thick, in a 1×2 cell, at its crystal's own lattice, bare, doped with 1 × (2 Y for Hf and 1 O vacancy) in the cell", "series": ["A free film of tetragonal (P4₂/nmc) Hf0.5Zr0.5O2 with (101) faces, 6 layers of cations thick, at its crystal's own lattice, bare, doped with 1 × (2 Y for Hf and 1 O vacancy) in the cell. What changes is the cell, in which a larger one dilutes the dopants.", "A free film of a compound in the phase tetragonal (P4₂/nmc) with (101) faces, 6 layers of cations thick, in a 1×2 cell, at its crystal's own lattice, bare, doped with 1 × (2 Y for the host's cation and 1 O vacancy) in the cell. What changes is the compound.", "A free film of Hf0.5Zr0.5O2, 6 layers of cations thick, with 8 in each, at its crystal's own lattice, doped with 1 × (2 Y for Hf and 1 O vacancy) in the cell. What changes is the phase and its face.", "A free film of tetragonal (P4₂/nmc) Hf0.5Zr0.5O2 with (101) faces, 6 layers of cations thick, in a 1×2 cell, at its crystal's own lattice, bare, doped with 1 × (a dopant's neutral group) in the cell. What changes is the dopant."], "method": "Plane-wave PAW DFT in VASP 6.6.1, with static nuclei and a 600 eV cutoff, on a neutral periodic film of Zr24Hf22Y2O95 with 14 Å of vacuum and a dipole correction. It was cut from the crystal's r²SCAN+rVV10 structure (indexed on a cell of 3.580, 3.580 and 5.181 Å at 90.0°, 90.0° and 90.0°), with a face of 7.159 × 14.487 Å at 60.4°. Hf and Zr fill alternate planes, which cross the film. Energies are on a 1×1 k-mesh that is shifted off Γ. Levels are on a 2×1 one with Γ, which can miss a band's edge, and so are HSE06's energies, as differences from r²SCAN+rVV10's. One-shot HSE06 is HSE06's energy and levels on r²SCAN+rVV10's orbitals, without self-consistency. There is no vibrational energy, substrate or electrode. The cell has 48 cation sites, 8 in each layer, so the dopants aren't dilute. At each depth the learned potential PET-MAD, with an electrostatic term of ours, searched their sites and surroundings, from the undoped film's r²SCAN+rVV10 structure. The dopants stay in the named layers of cations, or for an anion beside them, and anything that only balances their charge may lie about a layer further. The middle is only 2 layers under a face's, so it isn't the bulk. It is both central layers, which dopants may share, so the sign of the vacuum's step there can depend on which the search took. A dopant may also take a Zr's place, and that Zr then takes a nearby Hf's in its layer. r²SCAN+rVV10 relaxed the lowest few, with every atom free and steps from PET-MAD, and the other functionals' values are single points on the lowest that keeps the phase, or failing that the lowest. For the solution energy the undoped film takes up 2 cations of bixbyite Y2O3 and gives off 2 cations of monoclinic HfO2. By our own mark, a doped film keeps its phase if the bonds of the half of its cations that lie furthest from the dopants are, as vectors, within 0.16 Å of the undoped film's on average.", "known_errors": ["r²SCAN+rVV10's segregation energies, against 4 estimated from annealed surfaces (Y in ZrO2 and Al2O3, Ca in MgO and Mg in Al2O3): 143% off on average (our mark is 50%), and 3 are too large in size; 4 of 4 have the right sign. This missed our marks. Their trends across dopants, and the solution energies, are unchecked.", "The crystals' ionisation energies in HSE06, one-shot or self-consistent, against 9 from photoemission on oxides and GaN: 7% off on average (our mark is 10%), and 3 are too large in size; the changes between them are 71% off (mark 50%), and 24 of 27 go the right way. This missed our marks.", "A search with twice the effort, from another seed, found a lower form, by over 0.05 eV a cell, in 3 of 35 of the dopants' depths that keep their phase. The largest gain was 1.05 eV a cell, or 70% of their mean solution energy.", "In PBEsol, Quantum ESPRESSO's energies for each area differ from VASP's by 1.1% on average, in 82 of our bare films.", "On average over the 306 of our bare Hf0.5Zr0.5O2 films that had both, one-shot HSE06 differs from self-consistent HSE06 by 0.2% in the energy for each area, +0.05 eV (+0.6%) in the ionisation energy and +0.13 eV (+2.4%) in the gap.", "A dopant's own empty level may be further off. One-shot gaps are wider than self-consistent ones by 10% in TiO2, 32% in CeO2, and within 5% of them in our other compounds that had both.", "A doped film often has several nearly tied forms, and which is lowest can change the vacuum's step by 1 eV, or as much as its whole size."], "doubts": ["Some of these results are doubtful; see the notes after them."], "thickness_at_the_crystal's_density_nm": 1.77, "segregation_energy_eV_per_Y": {"about": "The film's energy with the dopants there, over that with them in its middle.", "in the top layer": {"r²SCAN+rVV10": -0.863, "r²SCAN": -0.806, "PBEsol": -0.738, "LDA": -0.783, "one-shot HSE06": -0.77, "methods_agree_on_the_sign": "yes"}, "in the second layer": {"r²SCAN+rVV10": -0.519, "r²SCAN": -0.514, "PBEsol": -0.479, "LDA": -0.463, "one-shot HSE06": -0.498, "methods_agree_on_the_sign": "yes"}}, "about_the_edges": "Against the vacuum beside each face. The film's own edges are its last filled and first empty levels, wherever in the film they lie.", "the_undoped_film's_own_edges_eV": {"r²SCAN+rVV10": {"top": {"ionisation_energy": 7.26, "electron_affinity": 2.68}, "bottom": {"ionisation_energy": 7.29, "electron_affinity": 2.72}, "gap": 4.57}, "one-shot HSE06": {"top": {"ionisation_energy": 7.99, "electron_affinity": 2.18}, "bottom": {"ionisation_energy": 8.03, "electron_affinity": 2.21}, "gap": 5.82}}, "about_the_sites": "Coordinations are Hoppe's effective ones, with their weighted bond lengths, and charges are Bader's. A vacancy's place is the undoped film's O site that is left over when the others are paired with the doped film's anions. Those often move so that two or more sites share the vacancy, and another of them, a few Å away, could then as well have been given.", "with_the_dopants": {"in the top layer": {"search": "PET-MAD relaxed 1008 starts, of which 61 left the phase, and r²SCAN+rVV10 relaxed 6. Of PET-MAD's starts, 5 came from the forms that like dopants or hosts take. The others ended -0.09 (out of the phase), +0.00, +0.02, +0.02 and +0.06 eV from this one.", "r²SCAN+rVV10_change_in_the_bonds_far_from_them_A": 0.04, "that_change_in_each_layer_from_the_top_A": [0.43, 0.26, 0.12, 0.06, 0.03, 0.03], "solution_energy_eV_per_Y": {"r²SCAN+rVV10": -1.029, "r²SCAN": -1.021, "PBEsol": -0.933, "LDA": -0.911, "one-shot HSE06": -1.001, "methods_agree_on_the_sign": "yes"}, "change_from_the_undoped_film_in_the_top's_vacuum_over_the_bottom's_eV": {"r²SCAN+rVV10": -0.38, "r²SCAN": -0.38, "PBEsol": -0.36, "LDA": -0.37}, "the_film's_own_edges_eV": {"r²SCAN+rVV10": {"top": {"ionisation_energy": 6.89, "electron_affinity": 2.3}, "bottom": {"ionisation_energy": 7.3, "electron_affinity": 2.71}, "gap": 4.59}, "one-shot HSE06": {"top": {"ionisation_energy": 7.62, "electron_affinity": 1.79}, "bottom": {"ionisation_energy": 8.04, "electron_affinity": 2.21}, "gap": 5.83}}, "r²SCAN+rVV10_sites": [{"what": "Y", "depth_under_the_top_layer_A": -0.05, "coordination": 6.7, "bond_A": 2.348, "bader_charge_e": 2.26}, {"what": "Y", "depth_under_the_top_layer_A": 0.05, "distances_to_those_before_A": [7.12], "coordination": 6.3, "bond_A": 2.325, "bader_charge_e": 2.26}, {"what": "O vacancy", "depth_under_the_top_layer_A": 0.75, "distances_to_those_before_A": [4.21, 4.19]}]}, "in the second layer": {"search": "PET-MAD relaxed 967 starts, of which 12 left the phase, and r²SCAN+rVV10 relaxed 3. Of PET-MAD's starts, 6 came from the forms that like dopants or hosts take. The others ended +0.00 and +0.05 eV from this one.", "r²SCAN+rVV10_change_in_the_bonds_far_from_them_A": 0.03, "that_change_in_each_layer_from_the_top_A": [0.6, 0.36, 0.12, 0.06, 0.03, 0.02], "solution_energy_eV_per_Y": {"r²SCAN+rVV10": -0.685, "r²SCAN": -0.729, "PBEsol": -0.674, "LDA": -0.59, "one-shot HSE06": -0.73, "methods_agree_on_the_sign": "yes"}, "change_from_the_undoped_film_in_the_top's_vacuum_over_the_bottom's_eV": {"r²SCAN+rVV10": -0.31, "r²SCAN": -0.31, "PBEsol": -0.29, "LDA": -0.29}, "the_film's_own_edges_eV": {"r²SCAN+rVV10": {"top": {"ionisation_energy": 6.95, "electron_affinity": 2.47}, "bottom": {"ionisation_energy": 7.3, "electron_affinity": 2.82}, "gap": 4.47}, "one-shot HSE06": {"top": {"ionisation_energy": 7.68, "electron_affinity": 1.99}, "bottom": {"ionisation_energy": 8.03, "electron_affinity": 2.34}, "gap": 5.69}}, "r²SCAN+rVV10_sites": [{"what": "Y", "depth_under_the_top_layer_A": 2.95, "coordination": 7.7, "bond_A": 2.332, "bader_charge_e": 2.26}, {"what": "Y", "depth_under_the_top_layer_A": 2.96, "distances_to_those_before_A": [7.16], "coordination": 7.7, "bond_A": 2.331, "bader_charge_e": 2.26}, {"what": "O vacancy", "depth_under_the_top_layer_A": 0.77, "distances_to_those_before_A": [6.49, 3.99]}]}, "in the middle": {"search": "PET-MAD relaxed 959 starts, of which 331 left the phase, and r²SCAN+rVV10 relaxed 3. Of PET-MAD's starts, 5 came from the forms that like dopants or hosts take. The others ended +0.01 and +0.01 eV from this one.", "r²SCAN+rVV10_change_in_the_bonds_far_from_them_A": 0.13, "that_change_in_each_layer_from_the_top_A": [0.19, 0.25, 0.33, 0.16, 0.1, 0.11], "solution_energy_eV_per_Y": {"r²SCAN+rVV10": -0.166, "r²SCAN": -0.215, "PBEsol": -0.195, "LDA": -0.128, "one-shot HSE06": -0.231, "methods_agree_on_the_sign": "yes"}, "change_from_the_undoped_film_in_the_top's_vacuum_over_the_bottom's_eV": {"r²SCAN+rVV10": -0.06, "r²SCAN": -0.05, "PBEsol": -0.05, "LDA": -0.05}, "the_film's_own_edges_eV": {"r²SCAN+rVV10": {"top": {"ionisation_energy": 7.09, "electron_affinity": 2.78}, "bottom": {"ionisation_energy": 7.18, "electron_affinity": 2.87}, "gap": 4.31}, "one-shot HSE06": {"top": {"ionisation_energy": 7.82, "electron_affinity": 2.27}, "bottom": {"ionisation_energy": 7.91, "electron_affinity": 2.36}, "gap": 5.55}}, "r²SCAN+rVV10_sites": [{"what": "Y", "depth_under_the_top_layer_A": 5.94, "coordination": 7.9, "bond_A": 2.334, "bader_charge_e": 2.26}, {"what": "Y", "depth_under_the_top_layer_A": 5.93, "distances_to_those_before_A": [7.23], "coordination": 7.8, "bond_A": 2.324, "bader_charge_e": 2.26}, {"what": "O vacancy", "depth_under_the_top_layer_A": 5.41, "distances_to_those_before_A": [4.21, 4.12]}]}}, "r²SCAN+rVV10_structure_with_the_dopants_in_the_top_layer": {"cell_A": [[7.159, 0.0, 0.0], [7.159, 12.594, 0.0], [0.0, 0.0, 30.8]], "fractional_positions": {"O": "0.6536 0.1501 0.7733; 0.1364 0.1193 0.7665; 0.6084 0.6366 0.7622; 0.1375 0.8826 0.7612; 0.5856 0.8842 0.7553; 0.1584 0.5951 0.7547; 0.1536 0.3876 0.7542; 0.5803 0.3899 0.7535; 0.7802 0.4717 0.7136; 0.7704 0.9874 0.7134; 0.3153 0.1982 0.7103; 0.7903 0.7050 0.7071; 0.2942 0.7069 0.7069; 0.8122 0.1893 0.7057; 0.2297 0.9878 0.7049; 0.4371 0.3204 0.6718; 0.0057 0.5187 0.6682; 0.4561 0.5236 0.6677; 0.9458 0.3056 0.6666; 0.4371 0.8130 0.6663; 0.9351 0.8131 0.6632; 0.4610 0.0357 0.6589; 0.9490 0.0426 0.6428; 0.6192 0.6328 0.6294; 0.1077 0.6389 0.6216; 0.5763 0.1624 0.6167; 0.1144 0.1492 0.6166; 0.1406 0.3631 0.6111; 0.6368 0.3674 0.6108; 0.6244 0.8650 0.6096; 0.1486 0.8589 0.6088; 0.7833 0.4764 0.5733; 0.7636 0.9795 0.5716; 0.2756 0.4743 0.5699; 0.2681 0.9781 0.5681; 0.3233 0.6818 0.5676; 0.8047 0.6902 0.5664; 0.8030 0.1994 0.5620; 0.2941 0.2038 0.5551; 0.9472 0.8045 0.5283; 0.4413 0.8046 0.5256; 0.4434 0.3127 0.5219; 0.9304 0.3157 0.5212; 0.4835 0.5241 0.5141; 0.9757 0.5268 0.5140; 0.9625 0.0281 0.5138; 0.4737 0.0253 0.5135; 0.1174 0.6399 0.4769; 0.6153 0.6386 0.4757; 0.6035 0.1411 0.4749; 0.1032 0.1409 0.4749; 0.6500 0.8513 0.4698; 0.1417 0.8561 0.4688; 0.1415 0.3599 0.4661; 0.6381 0.3616 0.4632; 0.2800 0.9688 0.4304; 0.7751 0.9696 0.4295; 0.7815 0.4733 0.4272; 0.2757 0.4755 0.4271; 0.3170 0.6888 0.4188; 0.8203 0.6880 0.4187; 0.3029 0.1898 0.4181; 0.8044 0.1882 0.4179; 0.4558 0.8008 0.3807; 0.9569 0.8009 0.3802; 0.4392 0.3026 0.3793; 0.9407 0.3021 0.3792; 0.9799 0.0173 0.3732; 0.4739 0.0210 0.3724; 0.4815 0.5233 0.3709; 0.9800 0.5231 0.3699; 0.6071 0.1325 0.3329; 0.1025 0.1332 0.3323; 0.1269 0.6351 0.3315; 0.6258 0.6359 0.3312; 0.6573 0.8523 0.3238; 0.6353 0.3541 0.3230; 0.1617 0.8516 0.3230; 0.1346 0.3523 0.3223; 0.7995 0.9636 0.2866; 0.3020 0.9651 0.2857; 0.2702 0.4652 0.2856; 0.7669 0.4665 0.2849; 0.3065 0.1796 0.2786; 0.7991 0.1848 0.2783; 0.8306 0.6848 0.2776; 0.3316 0.6826 0.2772; 0.9410 0.2945 0.2364; 0.4377 0.2954 0.2360; 0.4692 0.7956 0.2359; 0.9702 0.7958 0.2358; 0.0047 0.0174 0.2291; 0.9581 0.5176 0.2277; 0.5183 0.0143 0.2273; 0.4535 0.5151 0.2267", "Hf": "0.9442 0.0532 0.7448; 0.4639 0.5523 0.7344; 0.2826 0.2166 0.6435; 0.7811 0.7185 0.6396; 0.7940 0.2113 0.6391; 0.2840 0.7137 0.6387; 0.6241 0.3773 0.5436; 0.1240 0.3757 0.5428; 0.6192 0.8786 0.5423; 0.1192 0.8816 0.5421; 0.9623 0.5399 0.4474; 0.4642 0.5389 0.4473; 0.4541 0.0432 0.4470; 0.9554 0.0412 0.4466; 0.3090 0.7029 0.3515; 0.8096 0.7026 0.3514; 0.7812 0.2060 0.3509; 0.2838 0.2041 0.3506; 0.6470 0.8693 0.2568; 0.1463 0.8688 0.2565; 0.6124 0.3704 0.2561; 0.1138 0.3710 0.2558", "Zr": "0.4759 0.2856 0.7386; 0.9372 0.5513 0.7353; 0.4415 0.7980 0.7331; 0.4231 0.0396 0.7303; 0.7941 0.4591 0.6421; 0.7811 0.9651 0.6392; 0.2780 0.9636 0.6361; 0.2930 0.4590 0.6355; 0.1206 0.6279 0.5442; 0.6200 0.1296 0.5433; 0.6288 0.6225 0.5425; 0.1215 0.1294 0.5425; 0.4596 0.7890 0.4481; 0.9624 0.7876 0.4475; 0.4608 0.2899 0.4472; 0.9598 0.2910 0.4470; 0.7935 0.9519 0.3532; 0.2967 0.9505 0.3524; 0.3006 0.4535 0.3523; 0.8009 0.4525 0.3516; 0.1078 0.1158 0.2596; 0.6150 0.1119 0.2587; 0.6583 0.6168 0.2586; 0.1593 0.6142 0.2581", "Y": "0.9596 0.2966 0.7375; 0.9438 0.8058 0.7343"}}, "notes_on_the_results": {"doubts": ["The film with the dopants in the top layer is only metastable. Another, in which the bonds far from them change by 0.31 Å, lies 0.09 eV a cell lower in r²SCAN+rVV10. No barrier towards the lower film was calculated, so this one may only rest on a shoulder on the way there.", "The undoped film may have such a lower form too, whether or not its own record has found one, so this doesn't show that the dopants cause it."]}, "run_times": ["a crystal's r²SCAN+rVV10 relaxation in VASP, with steps from PET-MAD, 2 runs (12 atoms): 246 to 473 s each on 16 vCPUs (AMD EPYC).", "a search of the faces with the learned potential PET-MAD, 4 runs (72 to 144 atoms): 333 to 1,650 s each on 16 vCPUs (AMD EPYC, Intel Xeon).", "a film's r²SCAN+rVV10 relaxation in VASP, with steps from PET-MAD, 3 runs (72 atoms): 1,359 to 1,833 s each on 16 vCPUs (AMD EPYC).", "a film's r²SCAN+rVV10 relaxation in VASP, with steps from PET-MAD, 32 runs (143 to 144 atoms): 808 to 3,138 s each on 32 vCPUs (AMD EPYC, Intel Xeon).", "a search of the dopants' sites with the learned potential PET-MAD, 12 runs (143 atoms): 739 to 2,023 s each on 32 vCPUs (AMD EPYC, Intel Xeon).", "a search of the dopants' sites with the learned potential PET-MAD, 5 runs (143 atoms): 50 to 306 s each on 8 vCPUs (AMD EPYC, Intel Xeon).", "a film's single points in VASP, in r²SCAN+rVV10, r²SCAN, PBEsol and the LDA, with Bader's charges by critic2, 4 runs (143 to 144 atoms): 3,835 to 5,076 s each on 32 vCPUs (AMD EPYC, Intel Xeon).", "a film's one-shot HSE06 single point in VASP, after one in r²SCAN+rVV10, 4 runs (143 to 144 atoms): 2,926 to 5,439 s each on 32 vCPUs (AMD EPYC, Intel Xeon).", "a crystal's single points in VASP, in r²SCAN+rVV10, r²SCAN, PBEsol and the LDA, with Bader's charges by critic2 (24 atoms): 556 s on 8 vCPUs (Intel Xeon).", "a crystal's one-shot HSE06 single point in VASP, after one in r²SCAN+rVV10, 2 runs (24 to 40 atoms): 229 to 751 s each on 16 vCPUs (AMD EPYC, Intel Xeon).", "a crystal's r²SCAN+rVV10 relaxation in VASP, with steps from PET-MAD (40 atoms): 1,171 s on 32 vCPUs (AMD EPYC).", "a crystal's single points in VASP, in r²SCAN+rVV10, r²SCAN, PBEsol and the LDA, with Bader's charges by critic2 (40 atoms): 1,337 s on 32 vCPUs (AMD EPYC).", "a crystal's single points in VASP, in r²SCAN+rVV10, r²SCAN, PBEsol and the LDA, with Bader's charges by critic2 (12 atoms): 176 s on 16 vCPUs (AMD EPYC).", "a crystal's one-shot HSE06 single point in VASP, after one in r²SCAN+rVV10 (12 atoms): 135 s on 8 vCPUs (AMD EPYC)."]}